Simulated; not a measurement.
{"formula": "Al2O3", "space_group": "Pna2_1", "property": "point defect", "of": {"defect": "F on O's site", "site": ["O", "4a", 0.0204, 0.8243, 0.1288]}, "method": {"name": "HSE06 supercell at one k-point, with the atoms held where r²SCAN left them after a search in PBEsol, and corrected for its size", "program": "VASP 6.6.1, with our DFT code for the band gap and the permittivities, and pydefect 0.10.1 for the correction", "known_error": "Twenty donors' levels were 0.13 eV from measured ones on average, but the eight deeper than 0.1 eV were 0.3 off and the worst 1.2."}, "notes": ["Only the nearest neighbours are listed, so longer bonds may be left out.", "The remaining notes are on the crystal's structure and ground state.", "A real form can lie above another if it is made at high pressure or temperature. DFT can also misrank two forms, as r²SCAN puts rutile above anatase, and hcp Co above bcc.", "The gap in r²SCAN is typically 20 to 30% too narrow, by our tests."], "caution": "Some of these results are doubtful; see the notes after them.", "values": {"host_band_gap_eV": 7.0, "stable_charges": null, "transition_levels": [{"charges": "+1/-1", "above_valence_band_eV": null, "below_conduction_band_eV": null}]}, "structure": {"cell": {"a": 4.837, "b": 8.312, "c": 8.937}, "sites": [["Al", "4a", 0.1732, 0.0305, 0], ["Al", "4a", 0.1837, 0.66, 0.0098], ["Al", "4a", 0.1861, 0.346, 0.7881], ["Al", "4a", 0.177, 0.3476, 0.2007], ["O", "4a", 0.0204, 0.8243, 0.1288], ["O", "4a", 0.0216, 0.4881, 0.6353], ["O", "4a", 0.0186, 0.1685, 0.1411], ["O", "4a", 0.1567, 0.6686, 0.3742], ["O", "4a", 0.157, 0.999, 0.4054], ["O", "4a", 0.1567, 0.3388, 0.3997]], "relaxed_in": "r²SCAN", "starting_structure": "a measured one from the Crystallography Open Database"}, "ground_state": {"method": "r²SCAN", "program": "our DFT code", "energy_above_hull_meV_per_atom": 25, "magnetic_order": "none"}, "notes_on_the_results": {"notes": ["Charges from +1 to −1 were calculated, in a supercell of 80 atoms whose images lie 9.6 Å apart. There, at one mean-value k-point, away from Γ, VASP relaxed twelve defect structures with PBEsol, and then, with r²SCAN, the best at each charge that the defect held. A relaxation stops, often at its first step in the second functional, once it is predicted to gain under 4 meV more in the first or 8 meV in the second, and that gain is counted. One that runs out of steps may have up to 50 meV left. The size correction (after Kumagai and Oba) uses a static permittivity of 11.0 to 11.5 by axis. Of three sites it is on the one that is lowest at a charge of +1, by 0.36 and 0.50 eV in PBEsol. Its other charges were started only there, and on another site its levels may differ. Of the six sites that O has, only three were calculated.", "VASP then ran HSE06 on two of the defect's structures and on the perfect cell, with the atoms held. Those are the states that were stable in r²SCAN or might become so, and the hybrid hasn't tested any other charge. The valence-band top is the perfect cell's highest level, moved by r²SCAN's step from its k-point to the true top, and the gap of 7.0 eV is HSE06's by our DFT code.", "As the Fermi level rises through the gap, the defect's charge seems to go from +1 to −1. (+1/−1) isn't settled: at a charge of 0, the search for a trapped electron found only one that has at most a quarter of its orbital on any one atom, and whose depth this method can't give. Such a carrier can still be a small polaron that one atom shares with its neighbours. By r²SCAN or r²SCAN+rVV10, with the self-interaction taken out, most that we examined had over two thirds of their orbital on seven atoms. Whatever that state's energy, the charges +1 and −1 cross 6.46 eV above the valence-band top and 0.54 eV below the conduction-band bottom, so the donor level is at least that deep. The charge of −1 may not be stable at all, since the state at a charge of 0 may lie lower.", "Counting from the valence-band top, the study from r²SCAN's energies, in the same gap, has (+1/−1) unsettled at 6.57 eV.", "At a charge of +1, it has 5 Al at 2.02 to 2.33 Å, where O had 5 Al at 1.90 to 2.24 Å. At a charge of −1, it has 3 Al at 1.86 to 2.16 Å and 1 O at 2.19 Å, where O had 5 Al at 1.90 to 2.24 Å (of which 3 Al are now 2.33 to 3.10 Å away), and lies 1.3 Å off the site.", "HSE06 often makes so wide a gap too narrow, by a few tenths of an eV or, in the widest, by over 2 eV, so levels may lie further from one edge or both than is given, and one just inside the true gap may be missed.", "The remaining notes are on the crystal's structure and ground state.", "The crystal lies 25 meV per atom above another structure of this formula, a measured one (COD 2300448) in space group R-3c."]}, "run_times": {"this_property": ["Our DFT code, r²SCAN single point (40 atoms, 24 k-points): 17 s on 4 vCPUs (AMD EPYC).", "Our DFT code, HSE06 single point (40 atoms, 16 k-points): 67 s on 16 vCPUs (AMD EPYC).", "Our DFT code, r²SCAN single point with band energies (40 atoms, 54 k-points, bands at 4 k-points): 10 s on 16 vCPUs (AMD EPYC).", "Our DFT code, r²SCAN DFPT Γ-point phonons, permittivity and Born charges with their ground state (40 atoms, 24 k-points, further k-points of its own for the field's response): 94 s on 16 vCPUs (AMD EPYC).", "pydefect, finite-size charge corrections, 20 runs: 1 to 2 s each on 4 vCPUs, summing to 39 s.", "Its runs, timed or not, include those on the perfect crystal, and the semilocal search for the defect's structures."]}}